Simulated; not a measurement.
{"step": "Ir(EtCp)(CO)2* → Ir(EtCp)(CO)* + CO*", "covered_by": "NH*, 9 in the cell, or 5.6 a nm²", "abbreviations": {"EtCp": "ethylcyclopentadienyl, C7H9"}, "face": "Ir(111)", "about": "Part of a network of reactions for the thermal atomic layer deposition of Ir on itself. The slab was cut from the crystal at rev-vdW-DF2's lattice (a = 3.859 Å), and is 11.1 Å thick, with its lowest 67% of atoms held. In rev-vdW-DF2's tests of this slab with Cl, CO and an adatom, a finer k-mesh than the energies' moved an energy of adsorption by up to 0.02 eV (1.0%), a wider cell (where the site was the same) by 0.05 eV (2.3%), and more held layers by 0.06 eV (2.9%), where the percentages are of those energies' mean size.", "method": "Plane-wave PAW DFT in our DFT code. rev-vdW-DF2 made the structures and vibrations, from starts that learned potentials proposed, and r²SCAN+rVV10, optB88-vdW and RPBE are single points on those structures. optB88-vdW is close kin to rev-vdW-DF2, so their agreement shows little. RPBE has no dispersion, so it binds large fragments too weakly, to the slab and to each other. A star marks what is adsorbed. Energies are electronic, with no zero-point energy unless they say so. PET-MAD ran with D3 dispersion. The slab is Ir150, with its lowest 100 atoms held, in a cell of 1.61 nm² by 30 Å, with a dipole correction. Its k-mesh is 2×2 shifted for structures and 3×3 shifted for energies, which are extrapolated from a Gaussian smearing of 0.2 eV. Each energy had a search for lower electronic states. rev-vdW-DF2's also tested for a magnet, and the other methods have spin only where it found one. In a bond or a structure the slab's atoms are marked (s) and the layer's (l), and z is from the slab's highest atom under the layer alone. Atoms count as bonded within 1.22 times the sum of their covalent radii plus 0.1 Å, and hollows of different stacking aren't told apart. Wavenumbers are with the slab held still, so by the reduced mass the stretch of a bond to one of its atoms is too low, by up to about half where that atom is much the lighter. The layer is held still too, so the stretch of a heavy atom's bond to one of its light atoms can be several times too low. The layer's copies are spectators, and whatever the equation names is added to them. Every structure has that same count, which stay whole on the slab but are arranged anew, and its energy is taken against the layer alone, as its own search arranged it, which needn't be the lowest way. What is added can squeeze the spectators into the rest of a small cell, which can cost more than on a wide face at this coverage. Only a metal atom that is added, bare or in a complex, may bond to spectators, and not if one of its ligands is their like. Any other bond to one counts as another species, and so as another step. Whether such a layer would form, or last at a process's temperature, isn't tested here. Each reactant and product is at its lowest found, in a cell of its own with the whole layer. But Ir(EtCp)(CO)2* was sought by landing the free molecule, so a lower form may lie behind a barrier. A path may pass through such a form, and the values still count from the given one.", "the_layer_alone_in_rev-vdW-DF2": {"copies_by_their_bonds": {"N to 3 Ir": 9}}, "search": "The learned potential PET-MAD began 18 scans and 40 guesses with the bonds half made, tried tops in 64 further arrangements of the spectators, and refined the lowest. DFT tried 3 of its lowest paths, and a lower one may exist. Moves between sites, of the spectators too, are taken to be faster than the step.", "known_errors": ["Against 15 barriers of small molecules on Ru, Rh, Ir and NiAl, derived from measurements (three are those of functionals that match molecular beams, one of them RPBE), the mean absolute error was 0.41 eV (46% of the mean size) in rev-vdW-DF2, 0.50 (55%) in r²SCAN+rVV10, 0.35 (39%) in optB88-vdW and 0.16 (18%) in RPBE. On average rev-vdW-DF2 put the 7 from the gas 0.56 eV (77%) too low, the 5 splittings on the surface 0.29 eV (31%) too low and the 3 recombinations 0.28 eV (22%) too high. In rev-vdW-DF2, 29 differences between them of over 0.2 eV (0.87 on average) were 58% off, and 86% had the right sign. So rev-vdW-DF2 missed our pass mark (0.2 eV and 25%, with differences under 50% off and 85% right in sign). RPBE met it. Trends between faces are barely tested. No measured case had a halogen, a precursor or a large ligand, or was on Mo or a silicide.", "In all 26 whole reactions that were checked against tabulated enthalpies (of metal halides, carbonyls and RuO₄), all four methods put the way from the gaseous precursor to the film too far uphill, by a mean 1.6 to 1.9 eV a molecule (47% to 57% of the mean size). Their spread doesn't show this error, and how it's shared among the steps is unknown.", "That check is of clean faces. Among spectators only two values were checked, water's binding among O on Ru and CO's barrier to burning among O on Rh (with 0.44 of a layer, against the measured 0.5), and the mean absolute error was 0.18 eV (20% of the mean size) in rev-vdW-DF2, 0.33 (37%) in r²SCAN+rVV10, 0.18 (21%) in optB88-vdW and 0.27 (30%) in RPBE. These are too few for a pass.", "A lower arrangement may exist. A fragment that is no step's reactant has seldom had such a start.", "Of 161 random states and tops on covered faces, a search twice as long from another seed found one lower by over 0.1 eV for 29 (18%), by 1.12 eV at most, and only a higher one for 25. It found one for 1 of the 2 that had none.", "In 14 random cases with no spin in the narrower cells, VASP's r²SCAN+rVV10 gave the saddles' heights over their two ends within 0.008 eV of this program's on average (1.0% of their mean size), and 0.04 eV at worst."], "outcome": "The top is a saddle that was converged on DFT's forces, with a negative curvature along its mode. DFT relaxations from its two sides gave the structures before and after it. Those could stop at 0.05 eV/Å, so either may be a shelf and no true minimum.", "top_above_the_reactants_eV": {"covered": {"rev-vdW-DF2": 1.03, "r²SCAN+rVV10": 1.19, "optB88-vdW": 1.03, "RPBE": 0.83, "range": "0.36 eV, 35% of their mean size (0.16 eV without RPBE)"}, "clean": {"rev-vdW-DF2": 0.19, "r²SCAN+rVV10": 0.17, "optB88-vdW": 0.15, "RPBE": -0.22}}, "top_above_the_free_molecule_eV": {"covered": {"rev-vdW-DF2": -1.61, "r²SCAN+rVV10": -2.11, "optB88-vdW": -1.59, "RPBE": 0.93, "range": "3.04 eV, 195% of their mean size (0.52 eV without RPBE)", "signs": "differ, but only by RPBE's"}, "clean": {"rev-vdW-DF2": -3.44, "r²SCAN+rVV10": -4.04, "optB88-vdW": -3.43, "RPBE": -1.31}}, "rise_of_the_top_from_the_clean_face_eV": {"rev-vdW-DF2": 1.84, "r²SCAN+rVV10": 1.93, "optB88-vdW": 1.84, "RPBE": 2.23, "range": "0.39 eV, 20% of their mean size (0.09 eV without RPBE)", "signs": "agree"}, "entrance": "PET-MAD pressed the molecule through the layer onto the slab and lifted it off in several ways, and DFT relaxed only the highest point of the lowest one or two, with the height of its centre held and springs that keep its bonds from stretching far, which can raise it. A point whose layer then moved by over 0.8 Å is passed over, so the easiest way in may be lower. It lay 2.0 Å from the slab, and at -0.48 eV against the free molecule in rev-vdW-DF2. So no clear barrier over the gas was seen, but the potential may hide one further in. The layer moved by up to 0.8 Å in that relaxation, so a point further in may lie higher.", "rates": {"about": "By transition-state theory, at kT/h over the highest in free energy of the top and the two sides, with no tunnelling, diffusion or count of equivalent paths. Where two fragments meet, a constant is per site, and is to be multiplied by both coverages. The adsorbate's atoms vibrate harmonically on a rigid slab, with imaginary modes and those under 50 cm⁻¹ raised to that, which understates the entropy of what is loosely bound. They leave out the layer's own vibrations and the entropy of its arrangements. The products apart have no energy here, so no rise to them is counted.", "°C": [200, 300, 400], "forward": {"rev-vdW-DF2_zero_point_change_to_the_top_eV": -0.02, "rev-vdW-DF2_prefactor_over_the_top_at_300_°C_per_s": "1.7e+13", "log10_rate_constant_per_s": {"rev-vdW-DF2": [2.4, 4.4, 5.7], "r²SCAN+rVV10": [0.7, 3.0, 4.5], "optB88-vdW": [2.4, 4.4, 5.7], "RPBE": [4.6, 6.1, 7.2], "range": [3.9, 3.1, 2.7], "range_without_RPBE": [1.7, 1.4, 1.2]}}, "from_the_gas": {"about": "Of an ideal gas that is trapped at every collision, and then either leaves or takes this step, on 15 sites a nm². It assumes a free way to where the path begins, which may be a ready hole in the layer, so the real chance may be orders of magnitude lower.", "collisions_per_site_and_s_at_10_Pa": [4400.0, 4000.0, 3700.0], "log10_chance_per_collision_if_the_way_in_is_free": {"rev-vdW-DF2": [0.0, 0.0, 0.0], "r²SCAN+rVV10": [0.0, 0.0, 0.0], "optB88-vdW": [0.0, 0.0, 0.0], "RPBE": [-16.2, -14.5, -13.2], "range": [16.2, 14.5, 13.2], "range_without_RPBE": [0.0, 0.0, 0.0]}}}, "in_rev-vdW-DF2": {"apart": {"Ir(EtCp)(CO)2*": "Ir to 3 Ir; C to 1 Ir (×5)"}, "along_the_path": {"before": {"eV_against_the_top_on_the_structures_mesh": -0.36, "parting_Ir1–C20_Å": 2.1, "bonded": "Ir to 3 Ir; C to 1 Ir (×4)"}, "top": {"eV_against_the_top_on_the_structures_mesh": 0.0, "parting_Ir1–C20_Å": 3.01, "bonded": "Ir to 3 Ir; C to 1 Ir (×4)"}, "after": {"eV_against_the_top_on_the_structures_mesh": -0.12, "parting_Ir1–C20_Å": 3.49, "bonded": "Ir to 3 Ir; C to 1 Ir (×4)"}}, "at_the_top": {"bonds_to_the_slab_Å": {"Ir1–Ir(s)": [2.57, 2.64, 2.82], "C10–Ir(s)": [2.21], "C12–Ir(s)": [2.11], "C14–Ir(s)": [2.23], "C20–Ir(s)": [1.83]}, "own_bonds_Å": {"C2–C6": 1.54, "C6–C9": 1.5, "C9–C10": 1.47, "C10–C12": 1.52, "C12–C14": 1.5, "Ir1–C16": 2.09, "C9–C16": 1.44, "C14–C16": 1.5, "Ir1–C18": 1.83, "C18–O19": 1.18, "C20–O21": 1.17}, "bader_charge_e": -0.55, "bader_charges_e": {"Ir1": 0.27, "C2": 0.03, "C6": 0.06, "C9": -0.06, "C10": -0.1, "C12": -0.09, "C14": -0.07, "C16": -0.08, "C18": 0.84, "O19": -1.16, "C20": 0.91, "O21": -1.14}, "work_function_eV": {"the_layer_alone": 3.59, "with_it": 3.84}, "wavenumbers_cm-1": "40i 45 57 59 79 83 86 97 106 142 156 163 204 239 335 365 387 403 431 473 494 500 510 545 583 596 647 744 779 812 863 891 908 926 933 945 957 1000 1017 1021 1125 1168 1194 1228 1234 1278 1296 1347 1372 1435 1443 1452 1863 1912 2866 2900 2944 2964 2996 2997 3011 3014 3046", "to_the_nearest_spectators_Å": ["O19–H(l) 2.50", "H15–N(l) 2.67", "O19–H(l) 2.82"], "structure_Å": "Ir1 0.00 0.00 1.98; C2 -0.25 3.62 5.04; H3 0.15 4.57 4.67; H4 0.56 3.10 5.58; H5 -1.05 3.84 5.76; C6 -0.78 2.75 3.89; H7 -1.60 3.30 3.38; H8 -1.21 1.82 4.30; C9 0.30 2.43 2.90; C10 0.84 3.46 2.00; H11 0.57 4.49 2.29; C12 2.32 3.14 1.82; H13 3.00 3.73 2.46; C14 2.34 1.66 2.03; H15 3.31 1.20 2.25; C16 1.24 1.34 2.99; H17 1.50 0.93 3.98; C18 0.32 -1.39 3.12; O19 0.56 -2.37 3.72; C20 -2.67 -1.40 1.93; O21 -2.98 -1.51 3.06; Ir(s) 1.67 1.07 -0.02; Ir(s) 0.23 -1.23 -0.27; Ir(s) -1.10 1.11 -0.16; Ir(s) 0.26 3.48 -0.13; Ir(s) 2.95 3.43 -0.18; Ir(s) -2.46 -1.33 0.12; H(l) 0.16 -4.31 2.19; N(l) 5.59 0.38 1.14; H(l) 2.89 -2.72 2.18"}}, "notes": ["The two faces' tops are bound in unlike ways, so their difference includes a change of path.", "Where a top lies below the reactants or the products, the barrier is only the rise to the higher of those."], "doubts": ["Some of these results are doubtful; see the notes after them."], "notes_on_the_results": {"doubts": ["Ir(EtCp)(CO)2* has a ring that lies on the surface, and holds its Ir by only one carbon, so it's well on the way to splitting.", "Ir(EtCp)(CO)2* on the clean face has a ring that lies on the slab, and holds its Ir by only one carbon, so it's well on the way to splitting."]}, "run_times": ["a search for a fragment's layers with the learned potential PET-MAD (200 atoms): 5,851 s on 16 vCPUs (AMD EPYC).", "anneals by molecular dynamics, and relaxations with a learned potential, and not DFT (168 atoms): 184 s on one shared H100.", "relaxations with a learned potential, and not DFT (168 atoms): 2 s on one shared H100.", "rev-vdW-DF2 relaxation of a slab in our DFT code, 5 runs (168 atoms): 226 to 328 s each on 16 vCPUs (AMD EPYC, Intel Xeon).", "a run of our DFT code that needed more memory, 3 runs (168 to 189 atoms): 270 to 315 s each on 16 vCPUs (AMD EPYC).", "rev-vdW-DF2 single point on a slab in our DFT code, with a search for lower electronic states, 3 runs (168 to 189 atoms): 927 to 1,170 s each on 32 vCPUs (AMD EPYC).", "a search for a fragment's poses with the learned potential PET-MAD (171 atoms): 3,372 s on 16 vCPUs (AMD EPYC).", "a search for a step's saddles with the learned potential PET-MAD, 2 runs (171 to 189 atoms): 1,848 to 5,137 s each on 16 vCPUs (AMD EPYC, Intel Xeon).", "a search for a fragment's poses among spectators with the learned potential PET-MAD (189 atoms): 2,119 s on 16 vCPUs (AMD EPYC).", "rev-vdW-DF2 search for a saddle and its ends in our DFT code, with the learned potential PET-MAD choosing the steps (189 atoms): 8,928 s on 16 vCPUs (Intel Xeon).", "r²SCAN+rVV10 single point on a slab in our DFT code, with a search for lower electronic states, 2 runs (168 to 189 atoms): 834 to 913 s each on 16 vCPUs (AMD EPYC).", "optB88-vdW single point on a slab in our DFT code, with a search for lower electronic states, 2 runs (168 to 189 atoms): 304 to 613 s each on 16 vCPUs (AMD EPYC, Intel Xeon).", "RPBE single point on a slab in our DFT code, with a search for lower electronic states, 2 runs (168 to 189 atoms): 168 to 417 s each on 16 vCPUs (AMD EPYC, Intel Xeon).", "rev-vdW-DF2 single point on a slab in our DFT code, with a search for lower electronic states (168 atoms): 190 s on 16 vCPUs (Intel Xeon).", "rev-vdW-DF2 force constants of an adsorbate by finite differences in our DFT code, 4 runs (189 atoms): 1,606 to 2,205 s each on 16 vCPUs (AMD EPYC, Intel Xeon)."]}